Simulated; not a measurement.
{"formula": "VAl3", "space_group": "I4/mmm", "property": "relaxed structure and ground state", "method": {"name": "rev-vdW-DF2", "program": "VASP 6.6.1", "in_general": "The crystal is relaxed with density functional theory in VASP, a plane-wave PAW code, using rev-vdW-DF2, a nonlocal van der Waals functional, with spin. DFT starts from a learned potential's guess (PET-MAD or PET-OMat) where that lies near the starting structure, and from the starting structure too where the guess goes far. A few collinear magnetic orders are tried wherever a moment survives, and the relaxation keeps the starting symmetry unless such an order lowers it. All this is at 0 K, for perfectly ordered crystals, without zero-point energy, spin–orbit coupling or a Hubbard U. VASP gives the energies, forces and stresses, and our own optimiser moves the atoms and the cell, with the stress corrected for the finite cutoff."}, "values": {"volume_Å3_per_atom": 14.6, "density_g_per_cm3": 3.75, "formation_energy_eV_per_atom": -0.285, "band_gap_eV": 0.0, "magnetic_order": "none"}, "structure": {"cell": {"a": 3.754, "c": 8.288}, "sites": [["V", "2a", 0, 0, 0], ["Al", "2b", 0, 0, 0.5], ["Al", "4d", 0, 0.5, 0.25]], "relaxed_in": "rev-vdW-DF2", "starting_structure": "a calculated one from the Materials Project", "before_relaxation": {"space_group": "I4/mmm", "cell": {"a": 3.741, "c": 8.238}, "sites": [["V", "2a", 0, 0, 0], ["Al", "2b", 0, 0, 0.5], ["Al", "4d", 0, 0.5, 0.25]]}}, "notes_on_the_results": {"notes": ["Relaxed VAl₃: space group I4/mmm, 4 atoms in the primitive cell, 14.60 Å³ per atom, 3.75 g/cm³", "Neighbours: V has 12 Al (4 at 2.65 and 8 at 2.80 Å) [cuboctahedron]. Al1 has 4 V at 2.65 Å and 8 Al at 2.80 Å [cuboctahedron]. Al2 has 8 Al (4 at 2.65 and 4 at 2.80 Å) and 4 V at 2.80 Å [cuboctahedron]. The shortest V–V distance is 3.75 Å.", "Formation energy: −0.285 eV per atom, from bcc V (space group Im-3m) and fcc Al (space group Fm-3m).", "Magnetism: no moments. No lower state came from starting with parallel or opposed spins.", "Band gap (rev-vdW-DF2): none, as the valence and conduction bands overlap, by at least 0.15 eV. The density of states at the Fermi level, averaged over about 0.1 eV, is 0.20 per eV per atom."]}, "run_times": {"this_calculation": ["VASP, rev-vdW-DF2 single point, 11 runs (light settings): from 16 s (4 atoms, 432 k-points) to 67 s (8 atoms, 216 k-points, spin-polarised) on 16 vCPUs, summing to 5.4 min.", "The learned potential PET-OMat, finite-difference Hessian to precondition DFT's relaxation, 3 runs (4 atoms): 13 to 14 s each on 4 vCPUs (AMD EPYC), summing to 40 s.", "VASP, rev-vdW-DF2 relaxation, 3 runs (4 atoms, 3 steps): from 34 s (147 k-points) to 2.5 min (2,025 k-points) on 16 vCPUs, summing to 3.8 min.", "VASP, rev-vdW-DF2 single point with band energies (4 atoms, 864 k-points, bands at 796 k-points): 45 s on 16 vCPUs (AMD EPYC).", "Together these used 2.7 vCPU-hours."]}}